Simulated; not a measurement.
{"formula": "MnCoAl5", "space_group": "P4/mmm", "property": "magnetic ground state among collinear orders", "method": {"name": "r²SCAN", "program": "dft", "known_error": "On metals of V to Ni other than oxides and halides in our tests, it told rightly whether a magnet has a net moment or is an antiferromagnet in 82 of 96, made strong magnets' net moments 14% too large on average, and gave moments to 13 of 22 that have no magnetic order. Its competing phases and elements may have used one too. Put on one zero, their energies agreed within 0.13 meV per atom in nine of ten, but about one magnetic run in fifty ended in another state."}, "notes": ["The moments are spins alone, and a site's is that within a sphere whose radius is about 0.4 of its atom's shortest bond.", "A label such as Al1 counts that element's sites, in the structure's order.", "Moments that are too large can reverse the polarisation's sign, as they do in iron.", "r²SCAN puts the magnetic metals Cr, Fe and Co too low in energy beside many of their compounds, so one that has been made can seem unstable, most of all where that element is among its competing phases.", "In our tests r²SCAN made most magnetic metals' net moments too large, a few by over half. A weak moment can be several times too large, and even a large one may not be real."], "caution": "Some of these results are doubtful; see the notes after them.", "structure": {"cell": {"a": 4.019, "c": 6.384}, "sites": [["Mn", "1a", 0, 0, 0], ["Co", "1b", 0, 0, 0.5], ["Al", "1c", 0.5, 0.5, 0], ["Al", "4i", 0, 0.5, 0.295]], "relaxed_in": "r²SCAN", "starting_structure": "a calculated one from the Alexandria database"}, "values": {"magnetic_order": "ferromagnetic", "kind_of_order_is_decided_in_this_method": false, "net_moment_μB_per_formula_unit": 3.49, "magnetisation_T": 0.39, "site_moments_μB": {"Mn": 3.48, "Co": 0.2, "Al1": -0.04, "Al2": -0.03}, "spin_polarisation_at_fermi_level_percent": -6, "list_of_orders": [{"order": "parallel spins", "energy_meV_per_magnetic_atom": 0}, {"order": "spins opposed in none of the Mn–Mn pairs at 4.02 Å and all at 6.38 Å", "energy_meV_per_magnetic_atom": 9.1}, {"order": "spins opposed in 1/4 of the Mn–Mn pairs at 4.02 Å and none at 6.38 Å", "energy_meV_per_magnetic_atom": 96}, {"order": "spins opposed in all of the Mn–Mn pairs at 4.02 Å and none at 6.38 Å", "energy_meV_per_magnetic_atom": 98}]}, "ground_state": {"method": "r²SCAN", "program": "dft", "energy_above_hull_meV_per_atom": 47}, "notes_on_the_results": {"notes": ["By their coarse meshes of k-points, the list's energies can be several meV off.", "The polarisation is averaged over about 0.1 eV, and is negative since it favours the minority spin.", "The magnetic order is undecided, since the lowest states are too close to rank with confidence. One of them has opposed spins and no net moment, and the values are for another.", "This is the lowest state found from seven collinear starts. The list's distances and energies, per Mn, are from rougher runs with fewer k-points, on the structure relaxed from parallel spins. With the two compared states relaxed and with the full k-points, the best other state lies 1.9 meV per Mn higher. The list leaves out further states, from +127 up."]}}